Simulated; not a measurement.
{"formula": "CuGaAl", "space_group": "F-43m", "property": "plasma frequency and Fermi velocity", "method": {"name": "r²SCAN", "program": "The DFT code and BoltzTraP2 26.3.1", "known_error": "In our tests on 28 metals, its plasma frequencies missed the measured ones by 13% in the median and were mostly too high, most of all in the magnets Fe and FeSn, at 1.7 and 2.6 times the measured."}, "notes": ["BoltzTraP2 interpolated the bands from 145 irreducible k-points. The sums over the Fermi surface are at 300 K, without spin–orbit coupling. The plasma frequency is Drude's, unscreened. All electrons are taken to have one mean free path λ, which isn't calculated. Correlations that make electrons heavier are left out."], "structure": {"cell": {"a": 5.718}, "sites": [["Cu", "4a", 0, 0, 0], ["Ga", "4c", 0.25, 0.25, 0.25], ["Al", "4d", 0.75, 0.75, 0.75]], "relaxed_in": "r²SCAN", "starting_structure": "a calculated one from the Alexandria database"}, "values": {"plasma_frequency_eV": 8.48, "rms_fermi_velocity_1e5_m_per_s": 13.0, "resistivity_times_mean_free_path_1e-16_ohm_m2": 9.1}, "ground_state": {"method": "r²SCAN", "program": "dft", "energy_above_hull_meV_per_atom": 0, "magnetic_order": "none"}, "notes_on_the_results": {"notes": ["On their own k-mesh, these sums have 0.25 states per eV and atom at the Fermi level."]}, "run_times": {"this_property": ["r²SCAN single point with band energies, 3 runs (3 atoms, 1,024 k-points): from 6 s (bands at 72 k-points) to 10 s (bands at 320 k-points) on 4 vCPUs (AMD EPYC), summing to 23 s.", "BoltzTraP2, band interpolation and Boltzmann transport, 2 runs (3 atoms, 4 bands): 12 s (72 irreducible k-points) and 12 s (145 irreducible k-points) on 4 vCPUs (AMD EPYC).", "Together these used 3.1 vCPU-minutes."]}}